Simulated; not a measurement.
{"formula": "Ca3ZrSi2O9", "space_group": "P2_1/c", "property": "point defect", "of": {"defect": "O vacancy", "site": ["O", "4e", 0.3425, 0.6083, 0.0154]}, "method": {"name": "DD-RSH-CAM supercell at one k-point, with the atoms held where r²SCAN left them after a search in PBEsol, and corrected for its size", "program": "VASP 6.6.1, with our DFT code for the band gap and the permittivities, and pydefect 0.10.1 for the correction", "known_error": "Seven anion vacancies' levels were 0.2 eV from measured ones on average."}, "notes": ["Only the nearest neighbours are listed, so longer bonds may be left out.", "The remaining notes are on the crystal's structure and ground state.", "The gap in r²SCAN is typically 20 to 30% too narrow, by our tests."], "caution": "Some of these results are doubtful; see the notes after them.", "values": {"host_band_gap_eV": 8.35, "stable_charges": [2, 1, 0, -1], "transition_levels": [{"charges": "+2/+1", "above_valence_band_eV": 5.24, "below_conduction_band_eV": 3.11}, {"charges": "+1/0", "above_valence_band_eV": 6.03, "below_conduction_band_eV": 2.32}, {"charges": "0/-1", "above_valence_band_eV": 7.05, "below_conduction_band_eV": 1.3}]}, "structure": {"cell": {"a": 7.374, "b": 10.181, "c": 10.425, "beta": 91.09}, "sites": [["Ca", "4e", 0.1183, 0.1721, 0.0883], ["Ca", "4e", 0.3646, 0.0788, 0.3871], ["Ca", "4e", 0.3732, 0.6955, 0.4003], ["Zr", "4e", 0.1228, 0.5643, 0.1149], ["Si", "4e", 0.1674, 0.6234, 0.6833], ["Si", "4e", 0.4017, 0.1352, 0.809], ["O", "4e", 0.0856, 0.0047, 0.2532], ["O", "4e", 0.095, 0.111, 0.511], ["O", "4e", 0.1063, 0.7363, 0.2436], ["O", "4e", 0.1418, 0.6191, 0.5308], ["O", "4e", 0.3061, 0.5002, 0.2631], ["O", "4e", 0.3425, 0.6083, 0.0154], ["O", "4e", 0.3557, 0.235, 0.2246], ["O", "4e", 0.3792, 0.1679, 0.9585], ["O", "4e", 0.3834, 0.6063, 0.7265]], "relaxed_in": "r²SCAN", "starting_structure": "a measured one from the Crystallography Open Database"}, "ground_state": {"method": "r²SCAN", "program": "our DFT code", "energy_above_hull_meV_per_atom": 0, "magnetic_order": "none"}, "notes_on_the_results": {"notes": ["Charges from +2 to −2 were calculated, in a supercell of 120 atoms whose images lie 12.6 Å apart. There, at one mean-value k-point, away from Γ, VASP relaxed 13 defect structures with PBEsol, and then, with r²SCAN, the best at each charge that the defect held. A relaxation stops, often at its first step in the second functional, once it is predicted to gain under 4 meV more in the first or 8 meV in the second, and that gain is counted. One that runs out of steps may have up to 50 meV left. The size correction (after Kumagai and Oba) uses a static permittivity of 10.1 to 12.6 by axis. Of three sites it is on the one that is lowest at a charge of +2, by 1.57 and 1.95 eV in PBEsol. Its other charges were started only there, and on another site its levels may differ. Of the nine sites that O has, only three were calculated.", "VASP then ran DD-RSH-CAM on five of the defect's structures and on the perfect cell, with the atoms held. Those are the states that were stable in r²SCAN or might become so, and the hybrid hasn't tested any other charge. The valence-band top is the perfect cell's highest level, moved by r²SCAN's step from its k-point to the true top, and the gap of 8.4 eV is DD-RSH-CAM's by our DFT code. DD-RSH-CAM's share of exact exchange falls from 100% at short range to 32% at long range, which is the inverse of the crystal's electronic permittivity, and is half way between at 0.3 Å. Where a band edge is made of d levels whose shell isn't full, DD-RSH-CAM's gap can be far too wide: by 1 to 3 eV in the monoxides from MnO to NiO (Liu et al., 2020, J. Phys.: Condens. Matter 32, 015502). In our tests it is 0.7 eV too wide in TiO₂, whose shell is empty, and in LiCoO₂, whose cobalt has no moment, it is 6.5 eV where HSE06 gives 4.2.", "As the Fermi level rises through the gap, the defect's charge goes from +2 to +1, then 0, then −1. (+2/+1) lies 5.24 eV above the valence-band top and 3.11 eV below the conduction-band bottom. (+1/0) lies 6.03 eV above the valence-band top and 2.32 eV below the conduction-band bottom. (0/−1) lies 7.05 eV above the valence-band top and 1.30 eV below the conduction-band bottom.", "Counting from the valence-band top, the study from r²SCAN's energies, in HSE06's gap of 6.3 eV, has (+2/+1) at 3.84 eV; (+1/0) at 4.84 eV; (0/−1) at 5.57 eV. That puts (+2/+1) 2.49 eV, (+1/0) 1.49 eV and (0/−1) 0.76 eV below HSE06's conduction-band bottom.", "At a charge of +2, one O atom nearby moves 1.0 Å, to lie between two empty sites, and then has 1 Si at 1.66 Å, 1 Zr at 2.34 Å and 2 Ca at 2.39 to 2.52 Å, while one other O atom moves 0.6 Å towards the site. At a charge of +1, with one unpaired electron and 55% of the atoms' spin on one Zr, its nearest Zr (at first 1.99 Å away) moves about 0.1 Å outwards, and its 3 nearest Ca (at first 2.34 to 2.39 Å away) move about 0.1 Å outwards. At a charge of 0, its nearest Zr (at first 1.99 Å away) moves about 0.05 Å outwards, and its 3 nearest Ca (at first 2.34 to 2.39 Å away) move about 0.05 Å outwards. At a charge of −1, with one unpaired electron and 87% of the atoms' spin on one Zr, its nearest Zr (at first 1.99 Å away) moves by under 0.05 Å on average, and its 3 nearest Ca (at first 2.34 to 2.39 Å away) move by under 0.05 Å on average.", "In the study in r²SCAN, the last electron at a charge of −1 is bound hardly more deeply, if at all, than one that traps itself in the perfect crystal, which gains 1.03 eV with its self-interaction avoided. So it may belong or pass to the host, and that charge may not be stable."]}, "run_times": {"this_property": ["Our DFT code, r²SCAN DFPT permittivity and Born charges with their ground state (60 atoms, 12 k-points, further k-points of its own for the field's response): 42 s on 16 vCPUs (AMD EPYC).", "Our DFT code, RPA@r²SCAN dielectric matrix at one q-point with its ground state (60 atoms, 2 k-points, 3,264 empty bands, 100 eV screening cutoff): 8.1 min on 16 vCPUs (AMD EPYC).", "Our DFT code, DD-RSH-CAM single point (60 atoms, 12 k-points): 5.3 min on 32 vCPUs (AMD EPYC).", "Our DFT code, DD-RSH-CAM's screened stand-in single point with band energies (60 atoms, 12 k-points, bands at 4 k-points): 7.5 min on 32 vCPUs (AMD EPYC).", "Our DFT code, r²SCAN single point (60 atoms, 12 k-points): 11 s on 16 vCPUs (AMD EPYC).", "Our DFT code, HSE06 single point with band energies (60 atoms, 12 k-points, bands at 4 k-points): 5.7 min on 32 vCPUs (AMD EPYC).", "Our DFT code, r²SCAN single point with band energies (60 atoms, 36 k-points, bands at 4 k-points): 20 s on 16 vCPUs (AMD EPYC).", "Our DFT code, r²SCAN DFPT Γ-point phonons, permittivity and Born charges with their ground state (60 atoms, 12 k-points, further k-points of its own for the field's response): 5.7 min on 16 vCPUs (AMD EPYC).", "pydefect, finite-size charge corrections, 18 runs: 2 to 5 s each on 4 vCPUs, summing to 53 s.", "Its runs, timed or not, include those on the perfect crystal, and the semilocal search for the defect's structures."]}}